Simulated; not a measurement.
{"formula": "Tl2BiP2S7", "space_group": "C2/c", "property": "relaxed structure and ground state", "method": {"name": "r²SCAN+rVV10", "program": "dft", "spin_orbit_shift_from": {"band gap": "r²SCAN+rVV10+SOC", "formation energy": "r²SCAN+rVV10+SOC"}, "in_general": "The crystal is relaxed with density functional theory in a plane-wave PAW code, using r²SCAN+rVV10, with spin. That is r²SCAN, a meta-GGA functional, with the nonlocal rVV10 term for dispersion forces. DFT starts from a learned potential's guess (PET-MAD or PET-OMat) where that lies near the starting structure, and from the starting structure too where the guess goes far. A few collinear magnetic orders are tried wherever a moment survives, and the relaxation keeps the starting symmetry unless such an order lowers it. All this is at 0 K, for perfectly ordered crystals, without zero-point energy, spin–orbit coupling or a Hubbard U.", "caveats": ["The edges weren't searched for, so the gap with spin–orbit coupling may be narrower."]}, "structure": {"cell": {"a": 23.042, "b": 6.69, "c": 18.422, "beta": 121.01}, "sites": [["Tl", "8f", 0.0095, 0.0288, 0.3831], ["Tl", "8f", 0.1799, 0.4966, 0.5258], ["Bi", "8f", 0.1616, 0.4525, 0.7452], ["P", "8f", 0.049, 0.4773, 0.811], ["P", "8f", 0.163, 0.0065, 0.1351], ["S", "8f", 0.0256, 0.48, 0.9006], ["S", "8f", 0.098, 0.2237, 0.8095], ["S", "8f", 0.0986, 0.2301, 0.5842], ["S", "8f", 0.1013, 0.2804, 0.308], ["S", "8f", 0.1051, 0.257, 0.1005], ["S", "8f", 0.218, 0.032, 0.765], ["S", "8f", 0.2288, 0.0124, 0.0911]], "relaxed_in": "r²SCAN+rVV10", "starting_structure": "a measured one from the Crystallography Open Database", "before_relaxation": {"space_group": "C2/c", "cell": {"a": 22.964, "b": 6.694, "c": 18.472, "beta": 121.2}, "sites": [["Tl", "8f", 0.011, 0.0234, 0.3864], ["Tl", "8f", 0.1819, 0.4988, 0.5269], ["Bi", "8f", 0.1605, 0.4558, 0.7454], ["P", "8f", 0.0488, 0.4824, 0.8112], ["P", "8f", 0.1624, 0.0021, 0.1348], ["S", "8f", 0.0242, 0.4837, 0.8996], ["S", "8f", 0.0985, 0.2295, 0.8104], ["S", "8f", 0.0986, 0.2356, 0.5827], ["S", "8f", 0.1015, 0.2754, 0.3088], ["S", "8f", 0.1048, 0.252, 0.0982], ["S", "8f", 0.2168, 0.0349, 0.7642], ["S", "8f", 0.2305, 0.0085, 0.0931]]}}, "values": {"volume_Å3_per_atom": 25.35, "density_g_per_cm3": 4.93, "formation_energy_eV_per_atom": -0.469, "cohesive_energy_eV_per_atom": 3.46, "band_gap_eV": 2.29, "least_direct_gap_eV": 2.4, "formation_energy_with_spin_orbit_eV_per_atom": -0.412, "band_gap_with_spin_orbit_eV": 1.77, "magnetic_order": "none"}, "measured": ["Measured at 175 K: a = 22.964 Å, b = 6.694 Å, c = 18.472 Å and β = 121.20° (McGuire et al., Chemistry of Materials, 2005; COD 4000519). The relaxed volume is 0.2% larger. In the measured cell, the relaxed fractional coordinates put every atom within 0.07 Å of its measured place."], "notes_on_the_results": {"notes": ["Relaxed Tl₂BiP₂S₇: space group C2/c, 48 atoms in the primitive cell, 25.35 Å³ per atom, 4.93 g/cm³", "Neighbours: Tl1 has 9 S at 3.20 to 3.54 Å [1 more S at 3.93 Å]. Tl2 has 6 S at 3.09 to 3.59 Å [2 more S at 3.71 to 3.74 Å]. Bi has 7 S at 2.77 to 3.04 Å. P1 has 3 S (1 at 1.98, 1 at 2.04 and 1 at 2.05 Å) and 1 P at 2.22 Å. P2 has 4 S at 2.03 to 2.07 Å. S1 has 1 P at 1.98 Å and 3 Tl (1 at 3.09, 1 at 3.30 and 1 at 3.42 Å). S2, S4 and S5 have 1 P at 2.03 to 2.05 Å, 1 Bi at 2.77 to 3.00 Å and 2 Tl at 3.17 to 3.54 Å. S3 has 1 P at 2.04 Å, 1 Bi at 2.95 Å and 3 Tl (1 at 3.15, 1 at 3.34 and 1 at 3.45 Å). S6 has 1 P at 2.07 Å, 2 Bi at 2.92 and 3.04 Å and 1 Tl at 3.33 Å. S7 has 1 P at 2.06 Å, 1 Bi at 2.77 Å (P–S–Bi 91°) and 2 Tl at 3.48 and 3.59 Å. The shortest Bi–P distance is 3.39 Å and Tl–P 3.53 Å.", "DFT ends in this structure both from the starting structure and from a learned potential's guess.", "Formation energy: −0.469 eV per atom, from hcp Tl (space group P6_3/mmc), rhombohedral Bi (space group R-3m), black P (space group Cmce; measured enthalpies usually start from red P or else from white P, which lies higher) and orthorhombic S₈ (space group Fddd).", "Magnetism: no moments survive from a start with parallel spins.", "Band gap (r²SCAN+rVV10): 2.29 eV, indirect, from a point near k = (0, 0.33, 0) to a point near k = (0.31, 0, −0.38). The least direct gap is 2.40 eV, at a point near k = (0.41, 0, −0.46). Here k is in the reciprocal axes of the conventional cell.", "Band gap in r²SCAN+rVV10, with spin–orbit coupling: 1.77 eV, against 2.29 eV without it. The edges weren't searched for, so the gap with it may be narrower. With it the least direct gap is 1.86 eV.", "In r²SCAN+rVV10 the coupling raises the formation energy by 0.057 eV per atom, to −0.412."]}, "run_times": {"this_calculation": ["The learned potential PET-MAD, first guess at the structure, which DFT may not use (48 atoms): 35 s on 4 vCPUs (AMD EPYC).", "r²SCAN+rVV10 single point, 3 runs (48 atoms): from 11 s (9 k-points) to 18 s (10 k-points, spin-polarised) on 16 vCPUs (AMD EPYC), summing to 46 s.", "r²SCAN+rVV10 relaxation, 4 runs (48 atoms): from 17 s (9 k-points, 6 steps) to 35 s (10 k-points, 10 steps) on 16 vCPUs (AMD EPYC), summing to 92 s.", "r²SCAN+rVV10 single point with band energies, 3 runs (48 atoms, 10 k-points): from 15 s (bands at 11 k-points) to 61 s (bands at 43 k-points) on 16 vCPUs, summing to 1.7 min.", "r²SCAN+rVV10+SOC single point with band energies (48 atoms, 9 k-points, bands at 13 k-points): 51 s on 16 vCPUs (AMD EPYC).", "Together these used 80 vCPU-minutes."]}}